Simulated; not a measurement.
{"formula": "BaTiO3", "space_group": "P2_1/m", "property": "phonon spectrum", "method": {"name": "harmonic phonons by finite displacements in r²SCAN", "program": "The DFT code for the forces and phonopy 4.13 for the interpolation, with our own scripts for the force constants and sums", "known_error": "In our tests of r²SCAN on insulators without moments, the highest optical frequency at Γ, without any longitudinal shift, was typically 1.3% from the measured one (91 crystals) and the entropy at 298 K 1.2% (62), with nine in ten within about 6 and 4%, but one soft polar mode was 30% too low."}, "notes": ["The force constants are from frozen waves at 8 distinct wavevectors, on a superlattice that is at least 10 Å across.", "The LO–TO splitting is from Born charges and ε∞ found by perturbation theory with r²SCAN.", "The optical frequencies at Γ are without the shift of the longitudinal modes.", "The sums over the modes are given whether or not the crystal survives to each temperature, and leave out anharmonicity and thermal expansion.", "An instability between the calculated wavevectors could be missed, as could a weak one to a uniform strain.", "The Debye temperature is that of a Debye spectrum with the same mean frequency, and can lie far from the usual one, which rests on the sound waves.", "The dispersion's lines are in the reciprocal axes of the conventional cell, and run from Γ up to the wave that doubles the primitive cell. A point with * is interpolated, which is least sure for the lowest branches, and can make a real mode imaginary. At ζ = 0 the longitudinal modes have their shift for that direction.", "Wavevectors q are in the reciprocal axes of the conventional cell.", "The remaining notes are on the crystal's structure and ground state.", "The crystal lies 74 meV per atom above another structure of this formula, a measured one (COD 9016624) in space group R3m.", "In a wide-gap oxide of Ti, V, Nb, Ta, Mo or W, the gap in r²SCAN is typically 0 to 15% below the measured edge of absorption, by our tests."], "structure": {"cell": {"a": 5.666, "b": 5.338, "c": 6.727, "beta": 109.06}, "sites": [["Ba", "2e", 0.0494, 0.25, 0.252], ["Ti", "2e", 0.4199, 0.25, 0.9082], ["O", "2e", 0.183, 0.25, 0.6616], ["O", "4f", 0.3151, 0.5022, 0.0636]], "relaxed_in": "r²SCAN", "starting_structure": "a calculated one from the Alexandria database"}, "values": {"has_imaginary_modes": false, "highest_frequency_cm-1": 866, "optical_frequencies_at_gamma_cm-1": [46, 80, 92, 110, 148, 150, 159, 161, 164, 198, 227, 258, 284, 314, 344, 397, 418, 431, 442, 461, 558, 588, 606, 646, 702, 758, 812], "highest_longitudinal_frequency_at_gamma_cm-1": 866, "frequencies_at_zone_boundary_cm-1": {"q = (0, 0, 1/2)": [30, 33, 75, 77, 94, 108, 112, 144, 150, 153, 160, 163, 181, 226, 257, 280, 320, 365, 397, 418, 424, 431, 460, 558, 592, 605, 656, 718, 818, 844], "q = (1/2, 0, 1/2)": [35, 47, 54, 83, 99, 100, 121, 139, 140, 150, 154, 170, 194, 239, 253, 290, 320, 345, 401, 418, 424, 442, 458, 565, 596, 664, 670, 700, 761, 826], "q = (1/2, 0, 0)": [47, 57, 65, 67, 94, 99, 128, 138, 146, 150, 152, 172, 177, 240, 250, 290, 321, 371, 401, 415, 417, 442, 459, 563, 596, 639, 646, 712, 810, 824], "q = (1/2, 1/2, 0)": [51, 51, 76, 76, 80, 80, 110, 110, 160, 160, 218, 218, 233, 233, 302, 302, 321, 321, 405, 405, 490, 490, 552, 552, 605, 605, 650, 650, 797, 797], "q = (0, 1/2, 1/2)": [54, 54, 70, 70, 99, 99, 120, 120, 140, 140, 218, 218, 239, 239, 285, 285, 315, 315, 406, 406, 488, 488, 522, 522, 624, 624, 657, 657, 810, 810], "q = (0, 1/2, 0)": [56, 56, 72, 72, 94, 94, 124, 124, 149, 149, 219, 219, 232, 232, 276, 276, 316, 316, 421, 421, 487, 487, 521, 521, 632, 632, 680, 680, 785, 785], "q = (1/2, 1/2, 1/2)": [65, 65, 74, 74, 110, 110, 124, 124, 145, 145, 208, 208, 235, 235, 288, 288, 316, 316, 417, 417, 490, 490, 557, 557, 601, 601, 654, 654, 792, 792]}, "dispersion_cm-1": {"(ζ, 0, 0)": {"ζ = 0": [0, 0, 0, 46, 80, 92, 110, 148, 150, 159, 163, 198, 208, 227, 262, 284, 314, 344, 397, 418, 431, 444, 461, 558, 606, 631, 646, 715, 812, 826], "ζ = 1/4*": [34, 39, 57, 70, 84, 87, 110, 141, 147, 156, 165, 186, 186, 235, 257, 288, 318, 356, 399, 418, 431, 436, 460, 561, 601, 635, 646, 714, 811, 825], "ζ = 1/2": [47, 57, 65, 67, 94, 99, 128, 138, 146, 150, 152, 172, 177, 240, 250, 290, 321, 371, 401, 415, 417, 442, 459, 563, 596, 639, 646, 712, 810, 824]}, "(0, ζ, 0)": {"ζ = 0": [0, 0, 0, 75, 80, 92, 110, 149, 150, 159, 161, 164, 198, 227, 258, 284, 314, 344, 418, 424, 442, 461, 558, 588, 606, 646, 666, 702, 758, 812], "ζ = 1/4*": [28, 40, 65, 80, 85, 99, 107, 146, 147, 156, 192, 201, 212, 233, 249, 261, 310, 374, 396, 436, 452, 464, 541, 567, 616, 641, 670, 694, 766, 804], "ζ = 1/2": [56, 56, 72, 72, 94, 94, 124, 124, 149, 149, 219, 219, 232, 232, 276, 276, 316, 316, 421, 421, 487, 487, 521, 521, 632, 632, 680, 680, 785, 785]}, "(0, 0, ζ)": {"ζ = 0": [0, 0, 0, 46, 80, 92, 110, 148, 150, 159, 162, 198, 206, 227, 265, 284, 314, 344, 397, 418, 431, 442, 461, 558, 592, 606, 646, 717, 812, 853], "ζ = 1/4*": [19, 25, 59, 60, 80, 98, 121, 140, 147, 157, 159, 190, 191, 227, 260, 283, 317, 355, 397, 418, 431, 433, 460, 558, 592, 605, 651, 717, 814, 849], "ζ = 1/2": [30, 33, 75, 77, 94, 108, 112, 144, 150, 153, 160, 163, 181, 226, 257, 280, 320, 365, 397, 418, 424, 431, 460, 558, 592, 605, 656, 718, 818, 844]}}, "density_of_states": {"bin_width_cm-1": 50, "percent_of_modes": [3, 15, 12, 8, 9, 6, 4, 4, 7, 6, 3, 4, 7, 4, 2, 3, 4, 0]}, "mean_frequency_cm-1": 333, "mean_frequency_by_element_cm-1": {"Ba": 98, "Ti": 364, "O": 402}, "debye_temperature_of_the_mean_frequency_K": 640, "widest_gap_cm-1": 40, "branch_groups": [{"branches": 28, "range_cm-1": [0, 718], "kinetic_energy_percent": {"O": 59, "Ba": 21, "Ti": 20}}, {"branches": 2, "range_cm-1": [758, 866], "kinetic_energy_percent": {"O": 76, "Ti": 23}}], "zero_point_energy_meV_per_atom": 62.0, "vibrational_free_energy_meV_per_atom": {"50 K": 62, "100 K": 59, "200 K": 46, "298 K": 25, "600 K": -76, "1000 K": -265}, "vibrational_entropy_J_per_K_mol_atoms": {"50 K": 2.9, "100 K": 8.0, "200 K": 16.9, "298 K": 23.9, "600 K": 39.0, "1000 K": 51.2}, "isochoric_heat_capacity_J_per_K_mol_atoms": {"50 K": 5.0, "100 K": 9.8, "200 K": 16.0, "298 K": 19.4, "600 K": 23.2, "1000 K": 24.3}, "isochoric_specific_heat_at_298_K_J_per_g_K": 0.417, "mean_on_site_force_constant_N_per_m": {"Ba": 99, "Ti": 507, "O": 198}, "rms_displacement_along_one_axis_at_298_K_Å": {"Ba": 0.105, "Ti": 0.092, "O": 0.13}, "rms_displacement_along_one_axis_at_0_K_Å": {"Ba": 0.039, "Ti": 0.041, "O": 0.066}, "rms_displacement_by_axis_at_298_K_Å": {"Ba": {"a": 0.107, "b": 0.114, "c": 0.093}, "Ti": {"a": 0.1, "b": 0.078, "c": 0.096}, "O": {"a": 0.124, "b": 0.135, "c": 0.126}}}, "measured": ["Measured on BaTiO3 (P4mm): heat capacity 102.5 J/(mol K), or 20.5 J/(K·mol of atoms) (298 K).", "Measured on BaTiO3 (tetragonal, P4mm): heat capacity 102 J/(mol K), or 20.5 J/(K·mol of atoms).", "Measured on BaTiO3 (P4mm): heat capacity 100 J/(mol K), or 20.1 J/(K·mol of atoms).", "Measured on BaTiO3 (P4mm): highest zone-centre phonon 519 cm⁻¹ (polycrystal, Raman).", "Measured on BaTiO3 (P4mm): highest zone-centre phonon 515 cm⁻¹ (single crystal, Raman).", "Measured on BaTiO3 (P4mm): standard entropy 107.9 J/(mol K) (298 K).", "Measured on BaTiO3 (P4mm): standard entropy 107.95 J/(mol K) (298 K)."], "ground_state": {"method": "r²SCAN", "program": "dft", "energy_above_hull_meV_per_atom": 74, "magnetic_order": "none"}, "notes_on_the_results": {"notes": ["The zone's boundary is listed only where a wave doubles the cell. The softest mode there has 57% of its kinetic energy on Ba, 22% on Ti and 21% on O, and moves the atoms mostly along a."]}, "run_times": {"this_property": ["r²SCAN single point, 78 runs: from 12 s (10 atoms, 64 k-points) to 32 s (20 atoms, 32 k-points) on 4 vCPUs (AMD EPYC), summing to 30 min.", "r²SCAN DFPT permittivity and Born charges with their ground state (10 atoms, 60 k-points, further k-points of its own for the field's response): 10 s on 16 vCPUs (AMD EPYC).", "phonopy, phonon spectrum and thermal properties from given force constants (10 atoms): 3 s on 4 vCPUs (AMD EPYC).", "phonopy, phonon density of states from given force constants (10 atoms): 2 s on 4 vCPUs (AMD EPYC).", "phonopy, phonon dispersion from given force constants (10 atoms): 1 s on 4 vCPUs (AMD EPYC).", "Together these used 2.0 vCPU-hours."]}}